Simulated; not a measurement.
{"formula": "EuCrF6", "space_group": "Fm-3m", "property": "magnetic ordering temperature, exchange couplings and magnons", "method": {"name": "r²SCAN+U (U = 1 eV on Cr and 5.4 eV on Eu) linear response, with a classical Monte Carlo", "program": "The DFT code and UppASD 6.0.2", "known_error": "Our tests had too few crystals with such spins to give its error."}, "notes": ["These values belong to the calculated collinear order, which may well not be the real one, and another order would have others.", "The spins are turned slightly, with all the electrons free to relax, and the energy is mapped on E = −Σ J e·e over pairs of unit vectors, so a positive J favours parallel spins.", "The response is on a k-mesh of 125 points, with 92 empty bands and a smearing of 0.05 eV.", "The Curie–Weiss temperature is much rougher than an ordering temperature, and can have the wrong sign where couplings compete.", "With a U the couplings and magnons may still be too strong. Classical spins order too low, which can hide that in the temperature.", "The remaining notes are on the crystal's structure and ground state.", "r²SCAN puts Eu's filled 4f levels too high, which narrows the gap of a compound of divalent Eu or closes it, and its volume can be 5% too small. It also binds trivalent Eu too weakly, by about 0.6 eV for each Eu atom beyond its usual error, in our test against measurement.", "Beside the open 4f shell of trivalent Ce, Eu or Yb, the gap in r²SCAN+U usually opens at the 4f levels, and was 4 to 8 times too narrow in our tests on five oxides.", "r²SCAN+U can choose the wrong magnetic order, or give one to a crystal that really has none."], "caution": "Some of these results are doubtful; see the notes after them.", "structure": {"cell": {"a": 8.274}, "sites": [["Eu", "4a", 0, 0, 0], ["Cr", "4b", 0.5, 0.5, 0.5], ["F", "24e", 0.27, 0, 0]], "relaxed_in": "r²SCAN+U (U = 1 eV on Cr)", "starting_structure": "a calculated one, made by putting other elements into a structure from the Materials Project or the Crystallography Open Database and relaxing it with the learned potential PET-OMat"}, "values": {"curie_temperature_K": null}, "ground_state": {"method": "r²SCAN+U", "program": "dft", "energy_above_hull_meV_per_atom": 59, "magnetic_order": "ferromagnetic", "kind_of_order_is_decided_in_this_method": false}, "notes_on_the_results": {"notes": ["None of the figures below is given as a value, since its Eu has the moment of the trivalent ion, whose real orbital moment cancels its spin, so that the real crystal may lack the model's spins on Eu.", "In this calculation it is an insulator. Its spins are Eu 6.00 and Cr 2.99 μB, with what they induce around them.", "The chief couplings in meV, each with the first atom's number of such neighbours: Eu–Cr −0.05 (6 at 4.14 Å); Cr–Cr −0.10 (12 at 5.85 Å), −0.03 (6 at 8.27 Å).", "All of one atom's couplings add up to: Eu −0.30, Cr −1.70 meV. The model fades them out between 7 and 14 Å, and each sum is of the faded ones, though the chief couplings are given whole.", "Cooled in UppASD, the model ends in a spiral or canted state, 0.60 meV per spin below this order. In that state the Eu–Cr pairs at 4.14 Å that are parallel in this order have a mean cosine of −0.18, and the Cr–Cr pairs at 5.85 Å that are parallel in this order have a mean cosine of −0.29.", "In a classical Monte Carlo (UppASD) the cooled state orders at 0.29 K, against 1.3 K in mean field. That state isn't the collinear order that was calculated. Couplings from small turns may not hold so far from the calculated order, so they suggest only that turning some spins would lower it. The Curie–Weiss temperature is −2.0 K for these classical spins.", "In our tests this response put near neighbours' couplings up to about 4 meV too far in favour of the order that it started from. With couplings as weak as these, that can decide whether the order is stable, and raise its temperature and its magnons' energies and speeds.", "With the same couplings, quantum spins that all had one S would have mean-field and Curie–Weiss temperatures (S + 1)/S times as large as these classical ones. But the model's moments differ in size, and if the real spins do too, no such factor holds.", "The remaining notes are on the crystal's structure and ground state.", "Another structure of this formula, one built by analogy in space group R-3, lies 10 meV per atom below the crystal.", "Its Eu has a moment of about 6 μB, which marks it as trivalent, or nearly so. The real trivalent ion has no moment in its ground state, since its orbital moment, which is left out here, cancels its spin. r²SCAN+U also puts its one empty majority-spin 4f level at or just above the Fermi level, which closes any real gap or makes it far too narrow.", "The magnetic order is undecided, since the lowest states are too close to rank with confidence.", "A distortion to a lower symmetry strains the crystal by up to 0.9%, which is averaged out in the structure that is given."]}, "run_times": {"this_property": ["r²SCAN+U single point (8 atoms, 5×5×5 k-mesh, spin-polarised, light settings): 13 s on 4 vCPUs (Intel Xeon).", "r²SCAN+U single point with exchange couplings (8 atoms, 5×5×5 k-mesh, spin-polarised): 48 s on 16 vCPUs (AMD EPYC).", "UppASD, classical Heisenberg Monte Carlo temperature scan with the model's ground state (2 spins and 170 couplings per cell, supercells of some thousands of spins): 22 s on 16 vCPUs (AMD EPYC).", "Together these used 20 vCPU-minutes."]}}